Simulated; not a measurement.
{"formula": "Pd6AgZn", "space_group": "P4/mmm", "property": "plasma frequency and Fermi velocity", "method": {"name": "r²SCAN", "program": "The DFT code and BoltzTraP2 26.3.1", "known_error": "In our tests on 28 metals, its plasma frequencies missed the measured ones by 13% in the median and were mostly too high, most of all in the magnets Fe and FeSn, at 1.7 and 2.6 times the measured."}, "notes": ["BoltzTraP2 interpolated the bands from 7446 irreducible k-points. The sums over the Fermi surface are at 300 K, without spin–orbit coupling. The plasma frequency is Drude's, unscreened. All electrons are taken to have one mean free path λ, which isn't calculated. Correlations that make electrons heavier are left out."], "values": {"plasma_frequency_eV": 6.05, "rms_fermi_velocity_1e5_m_per_s": 4.41, "resistivity_times_mean_free_path_1e-16_ohm_m2": 7.48, "lowest_plasma_frequency_eV": 5.99, "highest_plasma_frequency_eV": 6.17, "resistivity_times_mean_free_path_along_best_axis_1e-16_ohm_m2": 7.38, "resistivity_times_mean_free_path_along_worst_axis_1e-16_ohm_m2": 7.53}, "structure": {"cell": {"a": 3.949, "c": 7.675}, "sites": [["Pd", "1a", 0, 0, 0], ["Pd", "1b", 0, 0, 0.5], ["Pd", "4i", 0, 0.5, 0.2589], ["Ag", "1c", 0.5, 0.5, 0], ["Zn", "1d", 0.5, 0.5, 0.5]], "relaxed_in": "r²SCAN", "starting_structure": "a calculated one from the Alexandria database"}, "ground_state": {"method": "r²SCAN", "program": "dft", "energy_above_hull_meV_per_atom": 20, "magnetic_order": "none"}, "notes_on_the_results": {"notes": ["The plasma frequency is 5.99 eV in the ab plane and 6.17 along c, with a root mean square of 6.05. On their own k-mesh, these sums have 1.08 states per eV and atom at the Fermi level.", "The resistivity times λ is 7.53 × 10⁻¹⁶ Ω m² in the ab plane and 7.38 along c, with a harmonic mean of 7.48."]}, "run_times": {"this_property": ["r²SCAN single point with band energies, 2 runs (8 atoms, 384 k-points): 17 s (bands at 72 k-points) and 19 s (bands at 168 k-points) on 4 vCPUs.", "r²SCAN single point with band energies, 17 runs (8 atoms, 384 k-points): from 10 s (bands at 320 k-points) to 18 s (bands at 1,064 k-points) on 16 vCPUs, summing to 3.7 min.", "BoltzTraP2, band interpolation and Boltzmann transport, 5 runs (8 atoms, 7 bands): from 11 s (72 irreducible k-points) to 86 s (2,700 irreducible k-points) on 4 vCPUs (AMD EPYC), summing to 2.6 min.", "BoltzTraP2, band interpolation and Boltzmann transport (8 atoms, 7 bands, 7,446 irreducible k-points): 4.7 min on 32 vCPUs (AMD EPYC).", "Together these used 3.7 vCPU-hours."]}}